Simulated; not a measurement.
{"formula": "Sr3SiO5", "space_group": "P4/ncc", "property": "core-level binding energy in X-ray photoemission", "of": {"line": "Sr 3d5/2"}, "method": {"name": "HSE06 without the valence electrons' spin–orbit coupling, with a core electron taken out of one atom in a supercell of 72 atoms, and the valence electrons relaxed (ΔSCF)", "program": "dft", "known_error": "In our tests without moments, this calculation in HSE06 put 15 measured lines of elements past Ti too low by 0.4 to 2.8 eV, so only differences between one element's crystals should be set against measurements."}, "notes": ["The hole leaves the supercell charged. The DFT code adds 0.63 eV for its periodic images, with the electrons' permittivity of 3.2 that it gives in r²SCAN.", "Counted from the valence band's top, an energy tells as much of that top as of the atom's charge, and a spectrum that is counted from the Fermi level would lie higher.", "The sites of Sr are numbered as the structure lists them, and a value without a site is the mean over its atoms.", "The energies are the calculation's own, with no measured line to set their scale. In the supercell, the DFT code's search for a lower state of the electrons was off. Satellites, vibrations and surfaces are left out.", "The remaining notes are on the crystal's structure and ground state.", "The gap in r²SCAN is typically 20 to 30% too narrow, by our tests."], "caution": "The crystal's structure or ground state is in some doubt; see the notes after the results.", "structure": {"origin_choice": 2, "cell": {"a": 6.956, "c": 10.788}, "sites": [["Sr", "4c", 0.25, 0.25, 0.0088], ["Sr", "8f", 0.0614, 0.9386, 0.25], ["Si", "4b", 0.75, 0.25, 0], ["O", "4c", 0.25, 0.25, 0.2798], ["O", "16g", 0.0911, 0.6521, 0.4079]], "relaxed_in": "r²SCAN", "starting_structure": "a measured one from the Crystallography Open Database"}, "values": {"binding_energy_from_the_valence_band_top_eV": 130.09, "binding_energy_from_the_valence_band_top_by_site_eV": {"Sr1": 130.37, "Sr2": 129.95}, "counted_from": "the valence band's top"}, "ground_state": {"method": "r²SCAN", "program": "dft", "energy_above_hull_meV_per_atom": 6, "magnetic_order": "none"}, "notes_on_the_results": {"notes": ["The same calculation in plain r²SCAN gives a mean of 132.17 eV. Part of that difference is the core's own, and alike in all of the element's crystals.", "The remaining notes are on the crystal's structure and ground state.", "Learned potentials relaxed some other structures of this formula and put them higher, and DFT didn't calculate them, so one may still be lower."]}, "run_times": {"this_property": ["HSE06 single point (36 atoms, 8 k-points): 35 s on 16 vCPUs (AMD EPYC).", "r²SCAN DFPT permittivity and Born charges with their ground state (36 atoms, 36 k-points): 4.0 min on 16 vCPUs (Intel Xeon).", "pydefect, image-charge correction: 2 s on 4 vCPUs (Intel Xeon).", "HSE06 ΔSCF core-level binding energy from a ground state and a spin-polarised core-hole run, 2 runs (72 atoms, 4 k-points): 5.1 to 10 min each on 32 vCPUs (AMD EPYC).", "r²SCAN single point (36 atoms, 8 k-points): 10 s on 4 vCPUs (AMD EPYC).", "r²SCAN ΔSCF core-level binding energy from a ground state and a spin-polarised core-hole run, 2 runs (72 atoms, 4 k-points): 28 to 39 s each on 16 vCPUs (AMD EPYC).", "Together these used 9.7 vCPU-hours."]}}